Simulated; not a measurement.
{"formula": "ErNiGe2", "space_group": "Immm", "property": "Bader charges", "method": {"name": "r²SCAN, with Bader's analysis of the density", "program": "our DFT code", "known_error": "In our tests on ten compounds of lanthanides with 4f in the core, our DFT code's charge on the lanthanide was 0.03 to 0.08 e higher than VASP's, and no other element's differed by more."}, "notes": ["Sites are numbered by element in the order of the structure's list, and are given only where an element's atoms differ by 0.05 e or more.", "A Bader charge is not an oxidation state: in a salt it's usually smaller, and in an alloy it also counts how the atoms share the space.", "Our own script averages the atoms' charges, and gives any maximum of the density on a bond between two like atoms of a non-metal or metalloid to those atoms.", "Electrons between the atoms, as in an electride, count as an atom's unless the density has a maximum there.", "The remaining notes are on the crystal's structure and ground state.", "Er is calculated as trivalent, with its 4f electrons held in the core, so their moment and levels are left out. Its PAW file is pslibrary's, regenerated with an added f projector that was set by agreement with VASP."], "values": {"mean_charges_e": {"Er": 1.61, "Ni": -0.57, "Ge": -0.52}, "charges_of_unlike_sites_e": {"Er1": 1.67, "Er2": 1.55, "Ge1": -0.42, "Ge2": -0.97, "Ge3": -0.34}, "mean_basin_volumes_Å3": {"Er": 15.5, "Ni": 14.3, "Ge": 19.3}}, "structure": {"cell": {"a": 4.114, "b": 8.416, "c": 15.811}, "sites": [["Er", "4g", 0, 0.2408, 0], ["Er", "4i", 0, 0, 0.2038], ["Ni", "8l", 0, 0.2498, 0.3521], ["Ge", "4i", 0, 0, 0.421], ["Ge", "4j", 0.5, 0, 0.0769], ["Ge", "8l", 0, 0.3421, 0.1968]], "relaxed_in": "r²SCAN", "starting_structure": "a measured one from the Crystallography Open Database"}, "ground_state": {"method": "r²SCAN", "program": "our DFT code", "energy_above_hull_meV_per_atom": 0, "magnetic_order_without_4f_moments": "none"}, "run_times": {"this_property": ["Our DFT code, r²SCAN single point with Bader charges (16 atoms, 384 k-points): 35 s on 16 vCPUs (AMD EPYC)."]}}